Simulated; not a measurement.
{"formula": "Sr2CaLaTe4", "space_group": "P2/m", "property": "orbital make-up of the electronic states", "method": {"name": "r²SCAN+rVV10, with Löwdin's projections of the states", "program": "our DFT code", "known_error": "In our tests on 61 crystals, our DFT code and VASP agreed within 0.05 eV on a centre and 1 point on a share nine times in ten, but another choice of orbitals often changes a share by 10 to 60% of itself, and typically moves a centre by 0.1 eV, or by 0.3 for an early metal's d and 0.7 for a metal's p."}, "notes": ["Our DFT code projects the states on free atoms' orbitals, made orthogonal by Löwdin's method, and our own script averages over energy, so counts and shares are approximate.", "A shell's centre is the mean energy of the middle 80% of its filled states, over all its element's atoms, and its marks are the means around their 10% and 90% points. Its count includes its share of the bonds, so a formally empty shell has one too.", "Energies are from the Fermi level, and states are counted down to −12 eV, or −17 for La 5d, Te 5s and Te 5p. A shell may have gaps between its marks, so its centre is a mean and needn't be a level. Weight in a distant band can pull a mark far out, and the centre too.", "Densities of states are of both spins, and are converged to about 5%, except beside narrow peaks and in dips. Those at the Fermi level are averaged over about 0.1 eV, so beside a steep edge they take in its tail.", "The rest of the states lies in shells that aren't named, such as most elements' outer s, or in no orbital, as between the atoms. Most metals' empty p shells aren't projected on, so their neighbours' counts and shares take in part of that weight.", "The empty d shells of Sr and Ca are projected on for the shares, and not for the counts.", "The d shells of Sr, Ca and La are wide enough to take in part of the neighbours' states, so their weight in the filled states and at the Fermi level can be too high.", "The f shell of La is empty in the free atom, so its count is mixed in from other states, and its weight in the filled states and at the Fermi level depends much on the projection.", "These states are calculated without spin–orbit coupling, which would split Te 5p."], "structure": {"cell": {"a": 7.984, "b": 4.594, "c": 8.016, "beta": 109.32}, "sites": [["Sr", "1a", 0, 0, 0], ["Sr", "1e", 0.5, 0.5, 0], ["Ca", "1f", 0, 0.5, 0.5], ["La", "1g", 0.5, 0, 0.5], ["Te", "2m", 0.2431, 0, 0.7394], ["Te", "2n", 0.2484, 0.5, 0.257]], "relaxed_in": "r²SCAN+rVV10", "starting_structure": "a calculated one from the Alexandria database"}, "values": {"filled_shells": {"La 5d": {"electrons_per_atom": 2.2, "centre_eV": null, "lower_mark_eV": null, "upper_mark_eV": -0.2}, "La 4f": {"electrons_per_atom": 0.2, "centre_eV": -2.84, "lower_mark_eV": -4.1, "upper_mark_eV": -0.2}, "Te 5s": {"electrons_per_atom": 1.8, "centre_eV": -12.16, "lower_mark_eV": -12.4, "upper_mark_eV": -12.0}, "Te 5p": {"electrons_per_atom": 5.1, "centre_eV": -3.77, "lower_mark_eV": -4.8, "upper_mark_eV": -3.0}}, "states_at_the_fermi_level_per_eV_per_atom": 0.3, "mean_states_per_eV_per_atom_in_ranges_from_the_fermi_level": {"−1.5 to 0 eV": 0.083, "−0.3 to 0 eV": 0.25, "0 to 0.3 eV": 0.41, "0 to 1.5 eV": 1.55}, "shares_at_the_fermi_level_percent": {"La 5d": 46, "Sr 4d": 27, "Ca 3d": 9, "Te 5p": 6, "La 4f": 6, "the rest": 5}, "states_at_the_fermi_level_per_eV_per_atom_of_its_element": {"Sr 4d": 0.33, "Ca 3d": 0.23, "La 5d": 1.1, "La 4f": 0.14, "Te 5s": 0.002, "Te 5p": 0.037}}, "ground_state": {"method": "r²SCAN+rVV10", "program": "our DFT code", "energy_above_hull_meV_per_atom": 36, "magnetic_order": "none"}, "notes_on_the_results": {"notes": ["Part of La 5d lies far down, among the s bands, which pull its lower mark down to −9.2 eV, and can pull its centre too, which comes out at −3.46 eV, so neither is given as a value.", "Within 1.5 eV of the Fermi level the density of states, per eV and atom and averaged over about 0.1 eV, is highest (5.36) at +1.05 eV. It stays above half of that from +0.93 to +1.23 eV. Unaveraged, it is under 0.002, as in a gap or a very light band, from about −2.39 to −0.79 eV."]}, "run_times": {"this_property": ["Our DFT code, r²SCAN+rVV10 single point with density of states, 2 runs (8 atoms, 200 k-points, 1,134-point k-mesh for the density of states): 41 to 51 s each on 16 vCPUs (AMD EPYC).", "Of these, the runs added for the analysis of the shells (methods run: r²SCAN+rVV10) used 14 vCPU-minutes.", "Of these, the runs added for the analysis of the Fermi level (methods run: r²SCAN+rVV10) used 11 vCPU-minutes.", "A calculation may also rest on runs that weren't added for it."]}}